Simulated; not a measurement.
{"formula": "Co4PdIn5", "space_group": "P4/mmm", "property": "relaxed structure and formation energy", "method": {"name": "r²SCAN", "program": "dft", "known_error": "On magnetic metals in our tests, it missed measured formation enthalpies by 0.08 eV per atom and volumes by 2% on average. Its competing phases and elements may have used any of our builds. Put on one zero, their energies agreed within 0.13 meV per atom in nine of ten, but about one magnetic run in fifty ended in another state."}, "notes": ["The hull is built from a list of measured and predicted phases of these elements, in the same method. Most of those were relaxed by a learned potential and then loosely by DFT, which in a few left the potential's cell as it was.", "In our tests the cohesive energies of 22 transition metals missed by 0.4 eV per atom on average, and a compound carries its elements' errors in proportion.", "The states at the Fermi level are averaged over about 0.1 eV.", "A label such as Co1 counts that element's sites, in the structure's order.", "Our list of phases has no other structure of this formula, so none was compared.", "r²SCAN puts the magnetic metals Cr, Fe and Co too low in energy beside many of their compounds, so one that has been made can seem unstable, most of all where that element is among its competing phases. In our tests, the formation energies of CoSb, Co₂P, Zr₂Co, HfCo₂, FeGe, FeSi and Cr₃Si lay about 0.1 to 0.2 eV per atom above measured ones, but those of Pt's alloys with Cr or Fe (CrPt₃, FePt, FePt₃ and Fe₃Pt) lay about as far below.", "r²SCAN can give a metal moments that are too large, or that the real one lacks, and can choose the wrong order."], "caution": "Some of these results are doubtful; see the notes after them.", "values": {"formation_energy_eV_per_atom": 0.03, "energy_above_hull_meV_per_atom": 187, "cohesive_energy_eV_per_atom": 3.47, "band_gap_eV": 0.0, "states_at_fermi_level_per_eV_per_atom": 0.45, "unenhanced_sommerfeld_coefficient_mJ_per_K2_per_mol_of_atoms": 1.06, "density_g_per_cm3": 9.67, "volume_Å3_per_atom": 15.73, "magnetic_order": "antiferromagnetic", "kind_of_order_is_decided_in_this_method": true, "net_moment_μB_per_formula_unit": 0.0, "dimensions_of_bonding": 3, "is_polar": false, "nearest_neighbours_Å": {"Co–In": 2.7, "Pd–In": 2.82}, "neighbours": {"Pd": "8 In at 2.82 Å and 4 Pd at 3.14 Å", "Co1": "8 In (4 at 2.70 and 4 at 2.72 Å) and 5 Co at 3.14 Å", "Co2": "8 In (4 at 2.71 and 4 at 2.72 Å) and 6 Co (1 at 3.09 and 5 at 3.14 Å)", "In1": "8 Co at 2.71 Å and 6 In (2 at 3.11 and 4 at 3.14 Å)", "In2": "4 Co at 2.70 Å, 4 Pd at 2.82 Å and 5 In (1 at 3.11 and 4 at 3.14 Å)", "In3": "8 Co at 2.72 Å and 6 In (2 at 3.11 and 4 at 3.14 Å)"}, "shortest_distances_of_other_pairs_Å": {"Pd–Co": 3.27}, "lowest_mixture_of_other_formulas": [{"formula": "CoIn3", "space_group": "P4_2/mnm", "share_of_atoms": 0.356, "formation_energy_eV_per_atom": -0.011, "structure_is_from": "the Materials Project"}, {"formula": "Pd3In7", "space_group": "Im-3m", "share_of_atoms": 0.333, "formation_energy_eV_per_atom": -0.458, "structure_is_from": "the Materials Project"}, {"formula": "Co", "share_of_atoms": 0.311}], "energy_above_that_mixture_meV_per_atom": 187}, "structure": {"cell": {"a": 3.145, "c": 15.904}, "sites": [["Pd", "1a", 0, 0, 0], ["Co", "2g", 0, 0, 0.2055], ["Co", "2g", 0, 0, 0.4029], ["In", "1d", 0.5, 0.5, 0.5], ["In", "2h", 0.5, 0.5, 0.1089], ["In", "2h", 0.5, 0.5, 0.3045]], "relaxed_in": "r²SCAN", "before_relaxation": {"source": "a guess, made by putting other elements into a known structure and scaling its cell", "space_group": "P4/mmm", "cell": {"a": 3.074, "c": 16.065}, "sites": [["Pd", "1a", 0, 0, 0], ["Co", "2g", 0, 0, 0.196], ["Co", "2g", 0, 0, 0.3986], ["In", "1d", 0.5, 0.5, 0.5], ["In", "2h", 0.5, 0.5, 0.0945], ["In", "2h", 0.5, 0.5, 0.2971]]}}, "notes_on_the_results": {"notes": ["DFT reaches this structure both by itself and after a learned potential has taken the relaxation's first steps. No distortion of lower symmetry was looked for, except any that an order of spins or orbitals brings, so the crystal may be unstable against one.", "The formation energy is relative to ferromagnetic fcc Co (lower in r²SCAN than its usual form), fcc Pd (ferromagnetic in r²SCAN, unlike the real metal; the moments lower that metal by about 10 meV per Pd atom) and tetragonal In.", "In its magnetic order, a distortion strains the crystal by up to 1.5%, which is averaged out in the structure that is given."]}, "run_times": {"relaxation_and_ground_state": ["The learned potential PET-OMat, first guess at the structure, which DFT may not use (10 atoms): 9 s on 4 vCPUs (AMD EPYC).", "r²SCAN single point, 12 runs (10 atoms): from 11 s (324 k-points, light settings) to 35 s (324 k-points, spin-polarised, light settings) on 4 vCPUs (AMD EPYC), summing to 4.8 min.", "r²SCAN single point, 28 runs (spin-polarised): from 14 s (10 atoms, 576 k-points) to 81 s (40 atoms, 128 k-points, light settings) on 16 vCPUs (AMD EPYC), summing to 12 min.", "r²SCAN relaxation, 7 runs (spin-polarised): from 10 s (10 atoms, 288 k-points, 5 steps) to 62 s (20 atoms, 288 k-points, 4 steps) on 16 vCPUs (AMD EPYC), summing to 3.3 min.", "r²SCAN relaxation (10 atoms, 98 k-points, spin-polarised, 5 steps): 24 s on 4 vCPUs (AMD EPYC).", "r²SCAN single point (20 atoms, 200 k-points, spin-polarised, light settings): 16 s on 16 vCPUs (AMD EPYC).", "r²SCAN single point with band energies (20 atoms, 288 k-points, bands at 167 k-points, spin-polarised): 75 s on 16 vCPUs (AMD EPYC).", "Together these used 4.8 vCPU-hours."]}}